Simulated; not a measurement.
{"formula": "AgSbSe2", "space_group": "R-3m", "property": "Mössbauer parameters", "of": {"nucleus": "121Sb"}, "method": {"name": "r²SCAN", "program": "dft", "known_error": "In our tests its isomer shifts missed 16 measured ones by 0.5 mm/s on average, and its quadrupole couplings missed 83 measured ones of various elements, three of them Sb's, by 10% in the median."}, "notes": ["The parameters are for atoms at rest. Velocities are for the γ ray of 37.13 keV. The coupling is eQVzz, for the ground level's tabulated quadrupole moment Q of −543 mb (Stone, IAEA, INDC(NDS)-0833, 2021).", "The isomer shift is against InSb, from the density at the nucleus by a straight line that is fitted to the measured shifts of 16 sites. In our tests that line put InSb itself at +0.47 mm/s, and not at zero. How well it ranks similar crystals hasn't been tested.", "Spin–orbit coupling is left out, which can move the gradients at and beside Sb. In our tests it moved some heavy elements' by next to nothing, and Bi's in Bi₂Se₃ by over half.", "The remaining notes are on the crystal's structure and ground state.", "r²SCAN puts Cu's and Ag's filled d levels too high, so such a compound's gap is typically 0.6 to 1.1 eV too narrow, and can close."], "caution": "The crystal's structure or ground state is in some doubt; see the notes after the results.", "values": {"sites": {"Sb": {"isomer_shift_mm_per_s": -7.6, "quadrupole_coupling_mm_per_s": -0.16, "Vzz_1e21_V_per_m2": 0.37, "asymmetry": 0, "Vzz_axis": "along c"}}}, "structure": {"cell": {"a": 4.098, "c": 19.677}, "sites": [["Ag", "3a", 0, 0, 0], ["Sb", "3b", 0, 0, 0.5], ["Se", "6c", 0, 0, 0.2517]], "relaxed_in": "r²SCAN", "starting_structure": "a calculated one from the Materials Project"}, "ground_state": {"method": "r²SCAN", "program": "dft", "energy_above_hull_meV_per_atom": 31, "magnetic_order": "none"}, "notes_on_the_results": {"notes": ["By Löwdin's projections, Sb's valence shell holds 1.95 s and 2.44 p electrons, of which the p orbital along the axis of Vzz holds 0.81 electrons, and the two across it 0.82 each on average. These counts move charge from anions to cations, so they compare only between sites with like neighbours, and to about 0.03 electron. In our tests an imbalance of under 0.2 electron followed the gradient poorly. In a few test crystals an s electron was worth about −19 mm/s of shift, and a p electron +1.", "The remaining notes are on the crystal's structure and ground state.", "The crystal lies 31 meV per atom above another structure of this formula, one built by analogy in space group C2/c."]}, "run_times": {"this_property": ["r²SCAN single point with electric field gradients (4 atoms, 10,976 k-points): 15 s on 16 vCPUs (AMD EPYC).", "r²SCAN single point with electric field gradients (4 atoms, 4,000 k-points): 23 s on 4 vCPUs (AMD EPYC).", "r²SCAN single point (4 atoms, 2,560 k-points): 40 s on 4 vCPUs (AMD EPYC).", "Together these used 8.2 vCPU-minutes."]}}